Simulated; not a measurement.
{"formula": "TiCuZnSn", "space_group": "Pmmm", "property": "optical response and colour of a metal", "method": {"name": "r²SCAN", "program": "dft", "known_error": "In our tests on 21 metals, its reflectance near 633 nm missed the measured one by 4 percentage points in the median, but by 19 to 28 in copper, TiN and AuAl₂, and in an earlier test by 38 in VN."}, "notes": ["The spectrum is that of independent particles, without local fields or spin–orbit coupling. The free electrons' damping isn't calculated, but taken as 0.1 eV. The transitions between bands are smeared by 0.1 eV, and their lifetimes, which would smooth peaks and dips, are left out.", "A reflectance is a flat surface's at normal incidence, and the colour is that of its mirror reflection in daylight. They and ε are means over polarisations. The film is free-standing and has that mean ε, and the sunlight is AM1.5G. The sphere is far smaller than the wavelength, and a value for a range is a mean over photon energy. The dip is the lowest clear local minimum from 390 to 750 nm, and its place is only rough.", "r²SCAN puts the filled d bands of Cu too high, so any transitions from them begin too low, in a true metal by some tenths of an eV.", "The lowest plasmon is taken as the first energy at which ε₁ rises through zero with an ε₂ under 2, or under 5 if that zero is sharp. The strongest peak of energy loss can lie far higher. Over 8 eV ε₁ often grazes zero, so the plasmon can be many eV wide, and another zero could have counted. Its energy hasn't been tested against measurement."], "structure": {"cell": {"a": 3.905, "b": 4.011, "c": 4.057}, "sites": [["Ti", "1a", 0, 0, 0], ["Cu", "1g", 0, 0.5, 0.5], ["Zn", "1d", 0.5, 0, 0.5], ["Sn", "1f", 0.5, 0.5, 0]], "relaxed_in": "r²SCAN", "starting_structure": "a calculated one from the Alexandria database"}, "values": {"unscreened_plasma_energy_of_free_electrons_eV": 4.43, "least_unscreened_plasma_energy_over_polarisations_eV": 4.05, "polarisation_of_plasmon_and_onset": "along a", "lowest_plasmon_eV": 15.04, "interband_onset_eV": null, "reflectance_percent": {"450 nm": 43, "550 nm": 48, "633 nm": 48, "650 nm": 48}, "permittivity_at_633_nm": {"ε1": 7.8, "ε2": 19}, "dip_in_reflectance": {"wavelength_nm": 420, "reflectance_percent": 41}, "interband_ε2": {"0.5 eV": 22, "0.75 eV": 22, "1 eV": 20, "1.25 eV": 17, "1.5 eV": 16, "2 eV": 19, "3 eV": 13, "5 eV": 13}, "colour_CIELAB": {"L*": 75, "a*": -1, "b*": 5, "C*": 5}, "sunlight_absorbed_by_an_opaque_piece_percent": 50, "daylight_through_a_10_nm_film_percent": 25, "width_of_hyperbolic_range_eV": 0.0, "absorption_of_a_small_sphere_in_water_um2_per_um3": {"400 to 700 nm": 13, "700 to 1350 nm": 6.3}, "mean_interband_ε2_from_800_to_2500_nm": 19}, "ground_state": {"method": "r²SCAN", "program": "dft", "energy_above_hull_meV_per_atom": 45, "magnetic_order": "none"}, "notes_on_the_results": {"notes": ["The free electrons' plasma energy is 4.43 eV (4.8 along a, 4.5 along b and 4.0 along c). The plasmon is given for light polarised along a, where the crystal conducts best. That polarisation's ε₁ first rises through zero at 1.18 eV, but with an ε₂ of 22 that is too damped to count as a plasmon. The lowest zero that is sharp, or has little loss, is the plasmon at 15.04 eV.", "Up to 8 eV, the mean ε₂ of the transitions between bands has local peaks of 19 at 2.0 eV and 20 at 4.0 eV. For light polarised along a, the ε₂ of the transitions between bands is already over 1 at 0.3 eV, the lowest energy that is looked at, so no onset is given. A clear window, in which it stays under 1 just above the plasmon, is looked for only where the plasmon lies under 5 eV.", "At 633 nm, depending on the polarisation, it reflects 47% along a, 49% along b and 49% along c, a contrast of 2 points.", "The absorption of a small sphere of it in water has no strong, clear peak between 0.5 and 5 eV, but rises to 41 μm² per μm³ by 5 eV. The sphere's plasmon needs ε₁ near −3.5 and a small ε₂.", "From 3.93 eV to 4.24 eV, ε₁ is negative for one polarisation and positive for another, and that is the widest of several such stretches. But to count as hyperbolic it has to be larger in size than ε₂ in both, and no such range is 0.05 eV wide. Within that stretch it comes nearest at 4.14 eV, where ε is −0.67 + 18i along a, 2.1 + 20i along b and −1.9 + 18i along c."]}, "run_times": {"this_property": ["r²SCAN single point with independent-particle optics (4 atoms, 896 k-points, 448-point k-mesh for the optics, 55 bands, k·p interpolation between the k-points): 51 s on 4 vCPUs (Intel Xeon)."]}}